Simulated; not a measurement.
{"formula": "BaPt6Ga4", "space_group": "P-6m2", "property": "plasma frequency and Fermi velocity", "method": {"name": "r²SCAN", "program": "The DFT code and BoltzTraP2 26.3.1", "known_error": "In our tests on 28 metals, its plasma frequencies missed the measured ones by 13% in the median and were mostly too high, most of all in the magnets Fe and FeSn, at 1.7 and 2.6 times the measured."}, "notes": ["BoltzTraP2 interpolated the bands from 252 irreducible k-points. The sums over the Fermi surface are at 300 K, without spin–orbit coupling. The plasma frequency is Drude's, unscreened. All electrons are taken to have one mean free path λ, which isn't calculated. Correlations that make electrons heavier are left out."], "values": {"plasma_frequency_eV": 3.85, "rms_fermi_velocity_1e5_m_per_s": 4.46, "resistivity_times_mean_free_path_1e-16_ohm_m2": 17.1, "lowest_plasma_frequency_eV": 3.74, "highest_plasma_frequency_eV": 3.91, "resistivity_times_mean_free_path_along_best_axis_1e-16_ohm_m2": 16.9, "resistivity_times_mean_free_path_along_worst_axis_1e-16_ohm_m2": 17.4}, "structure": {"cell": {"a": 7.371, "c": 4.007}, "sites": [["Ba", "1a", 0, 0, 0], ["Pt", "3j", 0.5328, 0.4672, 0], ["Pt", "3k", 0.2025, 0.7975, 0.5], ["Ga", "1c", "1/3", "2/3", 0], ["Ga", "3k", 0.7989, 0.2011, 0.5]], "relaxed_in": "r²SCAN", "starting_structure": "a calculated one from the Alexandria database"}, "ground_state": {"method": "r²SCAN", "program": "dft", "energy_above_hull_meV_per_atom": 38, "magnetic_order": "none"}, "notes_on_the_results": {"notes": ["The plasma frequency is 3.91 eV in the ab plane and 3.74 along c, with a root mean square of 3.85. On their own k-mesh, these sums have 0.49 states per eV and atom at the Fermi level.", "The resistivity times λ is 16.9 × 10⁻¹⁶ Ω m² in the ab plane and 17.4 along c, with a harmonic mean of 17.1."]}, "run_times": {"this_property": ["r²SCAN single point with band energies (11 atoms, 270 k-points, bands at 56 k-points): 36 s on 4 vCPUs (AMD EPYC).", "r²SCAN single point with band energies, 4 runs (11 atoms, 270 k-points): from 17 s (bands at 108 k-points) to 40 s (bands at 320 k-points) on 16 vCPUs (AMD EPYC), summing to 1.9 min.", "BoltzTraP2, band interpolation and Boltzmann transport, 3 runs (11 atoms, 5 bands): from 5 s (56 irreducible k-points) to 5 s (252 irreducible k-points) on 4 vCPUs (Intel Xeon), summing to 15 s.", "Together these used 34 vCPU-minutes."]}}